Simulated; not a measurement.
{"material": "amorphous Ge₁₂Te₇₀Se₁₈", "family": "selector and phase-change alloys", "design": {"base": "Te", "second": "Ge", "second_percent": 12, "third": "Se", "third_percent": 18, "fourth": null, "fourth_percent": 0}, "nominal_atomic_percent": {"Ge": 12.0, "Se": 18.0, "Te": 70.0}, "method": "One cell of this glass, which learned potentials quenched from the melt and DFT then relaxed. One cell's values scatter about the glass's. The melts were cooled under a load, which was chosen to bring six trial glasses near their measured densities. So fast a quench leaves more disorder than a real glass has, and the composition may really crystallise or unmix. VASP then calculated the cells in r²SCAN+rVV10 at one k-point, without spin. A cell counts as relaxed if no force is over 0.15 eV/Å. A learned potential proposes how the ions follow a strain or a field, and directions in which it slides are pinned. That can leave one cell's modulus a fifth too high. The moduli are Voigt's averages, an upper bound. Neighbours are counted within 0.4 Å of the sum of their covalent radii but not across four-membered rings, and their means are over the atoms. The mean bond length averages each kind of bond's median. The formation energy is from the elements' crystals and molecules, whose runs had their own cutoff and k-meshes, with no correction. The electrons' responses are plain r²SCAN's. The spectrum is of independent electrons on a finer mesh, with the empty bands raised by HSE06's shift. Tauc's line is fitted where α is 100,000 to 400,000 per cm. The index is at 1550 nm, from that spectrum alone. The index leaves out the defects' absorption, below the Tauc gap or under 0.25 eV in r²SCAN. A nearly gapless cell's index can be a fifth from the others'.", "check_against_measurements": {"summary": "Against measurements on chalcogenide films and glasses, this method's mean error, and its root-mean-square error in a change, were: density 3% low and 4% (32 cases, and 1 with no value); Young's modulus 14% low and 20% (32 cases); index 7% high and 11% (18 cases); dielectric constant κ 4% high and 24% (8 cases, and 2 with no value); Tauc gap 22% low and 29% (27 cases). Over amorphous materials of all sorts, they were 1% high and 2% for 50 bond lengths, and 1% high and 13% for 53 coordination numbers. Between like materials the Tauc gap did no better than predicting no change. There were too few cases to judge dielectric constant κ. No formation energy or thermal conductivity was compared.", "properties": {"density": {"bar": "met", "least_change_taken_as_resolved": "10%"}, "Young's modulus": {"bar": "missed, with an error in a change of 20%, against a bar of 13% and 44% for predicting no change", "least_change_taken_as_resolved": "22%"}, "refractive index": {"bar": "missed, with an error in a change of 11%, against a bar of 3.5% and 22% for predicting no change", "least_change_taken_as_resolved": "13%"}, "mean bond length": {"bar": "missed, with an error in a change of 2.7% among films, against a bar of 2% and 22% for predicting no change", "least_change_taken_as_resolved": "4%"}, "mean coordination number": {"bar": "missed, with an error in a change of 13% (15% among films), against a bar of 10% and 69% for predicting no change", "least_change_taken_as_resolved": "17%"}}, "failed": {"Tauc gap, between like materials": "an error in a change of 29%, against a bar of 9% and 24% for predicting no change"}}, "atoms_in_the_cell": {"Ge": 12, "Se": 18, "Te": 70}, "density_g_per_cm3": 5.286, "youngs_modulus_gpa": 15.941, "mean_coordination": 2.38, "mean_bond_length_angstrom": 2.667, "formation_energy_ev_per_atom": 0.039, "refractive_index": 4.194, "tauc_gap_ev": 0.768, "bulk_modulus_gpa": 14.647, "shear_modulus_gpa": 6.044, "hse06_gap_between_levels_at_gamma_ev": 0.292, "failures": ["It gave no response to a field. Its gap in r²SCAN is under 0.25 eV, which is too narrow for a finite field."], "structure_from_the_learned_potential": {"cubic_cell_side_angstrom": 15.076, "positions_angstrom": {"Ge": [[14.73, 6.18, 4.405], [11.948, 4.052, 3.911], [12.636, 6.542, 1.325], [9.252, 8.402, 6.511], [3.902, 14.348, 6.192], [13.684, 14.094, 6.16], [7.158, 8.686, 9.409], [2.374, 12.779, 3.511], [5.334, 7.366, 3.225], [1.145, 15.019, 8.636], [9.121, 7.727, 12.487], [10.86, 9.223, 9.631]], "Se": [[10.681, 7.156, 10.783], [11.484, 8.648, 7.39], [3.543, 0.166, 8.398], [0.277, 0.627, 6.554], [4.519, 12.758, 2.561], [9.64, 11.712, 2.282], [14.891, 6.277, 2.038], [11.093, 4.771, 1.827], [12.422, 10.605, 10.742], [4.654, 9.469, 4.021], [0.561, 1.649, 10.187], [6.181, 13.693, 6.178], [12.559, 1.855, 14.05], [6.896, 7.683, 11.556], [7.993, 6.994, 7.983], [12.521, 5.965, 5.221], [1.3, 14.839, 3.104], [2.585, 12.414, 5.865]], "Te": [[7.053, 5.894, 4.505], [6.695, 3.654, 1.38], [10.44, 4.147, 7.647], [2.925, 6.644, 6.063], [0.549, 10.76, 12.926], [0.896, 10.774, 2.686], [12.138, 11.305, 4.857], [13.722, 13.335, 3.657], [12.873, 12.679, 0.209], [11.38, 0.253, 6.715], [6.909, 10.855, 13.098], [4.832, 9.418, 8.486], [10.629, 4.092, 12.305], [2.186, 7.14, 10.775], [12.616, 2.781, 8.755], [11.617, 8.822, 1.954], [7.558, 15.015, 3.271], [10.546, 14.602, 12.809], [14.303, 3.806, 14.285], [7.132, 0.872, 7.55], [3.784, 8.159, 12.952], [5.93, 7.598, 0.681], [14.005, 2.439, 3.566], [9.027, 1.966, 2.071], [3.079, 9.365, 1.669], [2.283, 3.239, 8.693], [13.632, 4.969, 10.142], [13.043, 6.275, 13.856], [8.079, 10.699, 5.989], [7.25, 13.322, 14.222], [4.283, 5.265, 0.494], [1.438, 8.315, 14.397], [3.841, 13.395, 0.092], [8.881, 5.516, 13.898], [5.331, 1.247, 0.68], [0.335, 13.612, 12.194], [4.744, 4.393, 7.181], [9.299, 1.776, 11.263], [12.614, 0.451, 1.136], [2.022, 4.289, 12.449], [9.839, 13.589, 4.014], [13.729, 11.745, 7.253], [6.234, 0.187, 12.147], [4.808, 4.262, 12.396], [5.262, 2.429, 10.373], [14.645, 9.272, 10.537], [4.462, 6.508, 9.371], [0.65, 12.607, 9.37], [3.492, 14.25, 12.107], [0.759, 12.949, 0.05], [2.866, 2.449, 1.002], [9.51, 9.935, 13.787], [9.809, 2.926, 4.916], [0.766, 3.916, 5.066], [0.597, 5.536, 8.373], [4.132, 11.647, 11.397], [7.499, 10.489, 3.324], [7.965, 3.401, 9.056], [8.721, 10.733, 9.489], [1.794, 1.723, 13.626], [10.73, 13.488, 8.688], [13.213, 9.746, 14.924], [3.367, 5.632, 3.38], [8.152, 14.328, 9.967], [5.365, 12.192, 8.932], [3.423, 1.145, 4.433], [9.51, 7.014, 4.326], [0.604, 8.269, 5.552], [12.436, 14.246, 10.872], [5.861, 2.487, 5.358]]}}, "structure_relaxed_by_dft": {"cubic_cell_side_angstrom": 15.221, "positions_angstrom": {"Ge": [[15.124, 6.15, 4.485], [12.209, 4.198, 4.093], [12.896, 6.65, 1.361], [9.191, 8.536, 6.56], [3.955, 14.448, 6.288], [13.879, 14.15, 6.067], [6.973, 8.753, 9.498], [2.489, 12.78, 3.627], [5.599, 7.32, 3.275], [1.138, 15.064, 8.578], [8.967, 7.687, 12.488], [10.618, 9.315, 9.715]], "Se": [[10.562, 7.196, 10.794], [11.394, 8.82, 7.511], [3.52, 0.196, 8.453], [0.31, 0.556, 6.471], [4.764, 12.837, 2.984], [9.734, 11.791, 2.246], [15.153, 6.473, 2.117], [11.307, 4.974, 2.025], [12.197, 10.693, 10.828], [4.743, 9.411, 4.053], [0.543, 1.577, 10.109], [6.231, 13.714, 6.319], [12.117, 2.112, 14.417], [6.758, 7.5, 11.544], [7.812, 7.142, 7.938], [12.938, 6.025, 5.431], [1.424, 14.746, 2.932], [2.611, 12.511, 6.004]], "Te": [[7.341, 5.821, 4.533], [6.871, 4.487, 1.095], [10.602, 4.265, 7.795], [3.441, 6.283, 6.076], [0.461, 10.776, 12.482], [1.108, 10.7, 2.874], [12.159, 11.411, 4.899], [14.051, 13.126, 3.658], [12.118, 12.316, 14.601], [11.507, 0.032, 6.67], [6.631, 10.962, 13.085], [4.607, 9.642, 8.818], [10.627, 4.106, 12.004], [2.003, 6.964, 11.01], [12.717, 2.693, 8.752], [11.772, 8.91, 1.916], [7.896, 0.058, 3.022], [10.802, 14.583, 12.66], [14.149, 3.712, 14.611], [7.329, 0.676, 7.501], [3.702, 8.329, 13.032], [6.649, 8.015, 0.935], [14.156, 2.526, 3.54], [9.513, 2.184, 2.215], [3.386, 9.578, 1.777], [2.207, 3.137, 8.795], [13.673, 4.753, 10.357], [13.284, 6.249, 14.033], [8.013, 10.799, 5.96], [6.849, 13.088, 14.871], [4.872, 6.139, 15.053], [1.365, 8.989, 14.428], [4.305, 13.682, 0.539], [9.271, 5.512, 13.956], [5.812, 1.982, 0.853], [15.147, 14.802, 12.95], [5.152, 4.015, 7.303], [9.524, 1.579, 11.086], [11.892, 0.751, 1.361], [2.146, 4.142, 12.773], [10.021, 13.626, 4.039], [13.808, 11.852, 7.336], [6.355, 0.315, 12.295], [4.875, 4.255, 12.412], [5.421, 2.263, 10.512], [14.349, 9.236, 10.619], [4.094, 6.648, 9.263], [0.554, 12.756, 9.465], [3.725, 14.619, 12.58], [14.221, 13.886, 0.225], [3.229, 2.804, 1.383], [9.224, 9.796, 13.957], [10.067, 3.05, 5.125], [0.979, 3.826, 4.939], [0.518, 5.46, 8.666], [4.069, 12.013, 11.63], [7.605, 10.616, 3.229], [8.111, 3.327, 9.073], [8.493, 10.865, 9.606], [1.95, 1.786, 14.405], [11.164, 13.212, 8.547], [13.314, 9.821, 14.984], [3.654, 5.538, 3.348], [8.681, 14.372, 9.551], [5.325, 12.43, 9.143], [3.541, 1.006, 4.406], [9.703, 7.156, 4.43], [1.182, 8.045, 5.691], [13.07, 14.153, 11.108], [5.917, 2.372, 5.208]]}}, "run_times": ["melt and quench on a learned NEP in LAMMPS, and an anneal on PET-MAD-S 1.6, 6 runs (100 atoms): 943 to 971 s each on 4 vCPUs (AMD EPYC).", "r²SCAN+rVV10 relaxation in VASP, 6 runs (100 atoms): 765 to 2,453 s each on 16 vCPUs (AMD EPYC, Intel Xeon).", "r²SCAN response to a field in VASP, with no result, 3 runs: 107 to 200 s each on 16 vCPUs (AMD EPYC).", "r²SCAN+rVV10 elastic constants in VASP, 6 runs (100 atoms): 907 to 1,817 s each on 16 vCPUs (AMD EPYC, Intel Xeon).", "HSE06 levels in VASP, 4 runs (100 atoms): 194 to 358 s each on 16 vCPUs (AMD EPYC, Intel Xeon).", "r²SCAN optical spectrum in VASP, 4 runs (100 atoms): 576 to 800 s each on 16 vCPUs (AMD EPYC, Intel Xeon).", "r²SCAN response to a field in VASP (100 atoms): 4,169 s on 16 vCPUs (AMD EPYC).", "r²SCAN+rVV10 force constants in VASP (100 atoms): 688 s on 16 vCPUs (AMD EPYC)."]}